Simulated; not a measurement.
{"formula": "SrCaYRuO6", "space_group": "Pc", "property": "Bader charges", "method": {"name": "r²SCAN, with Bader's analysis of the density", "program": "our DFT code", "known_error": "In our tests on over 100 crystals, our DFT code's and VASP's mean charges of an element differed by 0.01 e in the median, and by about 0.3 e at most, in perchlorates, where our DFT code's match a calculation with all the electrons."}, "notes": ["A Bader charge is not an oxidation state: in a salt it's usually smaller, and in an alloy it also counts how the atoms share the space.", "Our own script averages the atoms' charges, and gives any maximum of the density on a bond between two like atoms of a non-metal or metalloid to those atoms.", "The remaining notes are on the crystal's structure and ground state.", "r²SCAN can choose the wrong magnetic order, or give one to a crystal that really has none."], "caution": "The crystal's structure or ground state is in some doubt; see the notes after the results.", "structure": {"cell": {"a": 5.656, "b": 5.798, "c": 9.804, "beta": 124.66}, "sites": [["Sr", "2a", 0, 0.21, 0], ["Ca", "2a", 0.4732, 0.3051, 0.5002], ["Y", "2a", 0.7402, 0.2457, 0.2508], ["Ru", "2a", 0.2392, 0.251, 0.7491], ["O", "2a", 0.014, 0.4519, 0.7938], ["O", "2a", 0.1139, 0.031, 0.3035], ["O", "2a", 0.3864, 0.4794, 0.1994], ["O", "2a", 0.4707, 0.0652, 0.6989], ["O", "2a", 0.5531, 0.2866, 0.9822], ["O", "2a", 0.9033, 0.2246, 0.5179]], "relaxed_in": "r²SCAN", "starting_structure": "a calculated one from the Materials Project"}, "values": {"mean_charges_e": {"Sr": 1.61, "Ca": 1.61, "Y": 2.19, "Ru": 2.15, "O": -1.26}, "mean_basin_volumes_Å3": {"Sr": 16.0, "Ca": 12.2, "Y": 11.9, "Ru": 9.8, "O": 13.7}}, "ground_state": {"method": "r²SCAN", "program": "our DFT code", "energy_above_hull_meV_per_atom": 17, "magnetic_order": "antiferromagnetic"}, "notes_on_the_results": {"notes": ["The remaining notes are on the crystal's structure and ground state.", "In rougher runs, whose k-points may differ, another magnetic order has nearly the lowest one's energy, and a gap in r²SCAN that is about 0.3 eV narrower.", "Without a U, the gap in r²SCAN of a compound with moments on an open d shell can be several times too narrow.", "The ground state leaves out spin–orbit coupling, which is strong on Ru, and can change or remove the moments, and with them the order and any gap."]}, "run_times": {"this_property": ["Our DFT code, r²SCAN single point with Bader charges (40 atoms, 75 k-points, spin-polarised): 53 s on 16 vCPUs (AMD EPYC)."]}}